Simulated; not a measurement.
{"formula": "Au4In3Sn3", "space_group": "Cm", "property": "orbital make-up of the electronic states", "method": {"name": "r²SCAN, with Löwdin's projections of the states", "program": "our DFT code", "known_error": "In our tests on 61 crystals, our DFT code and VASP agreed within 0.05 eV on a centre and 1 point on a share nine times in ten, but another choice of orbitals often changes a share by 10 to 60% of itself, and typically moves a centre by 0.1 eV, or by 0.3 for an early metal's d and 0.7 for a metal's p."}, "notes": ["Our DFT code projects the states on free atoms' orbitals, made orthogonal by Löwdin's method, and our own script averages over energy, so counts and shares are approximate.", "A shell's centre is the mean energy of the middle 80% of its filled states, over all its element's atoms, and its marks are the means around their 10% and 90% points. Its count includes its share of the bonds, so a formally empty shell has one too.", "Energies are from the Fermi level, and states are counted down to −12 eV, or −17 for In 5s, In 5p, Sn 5s and Sn 5p. A shell may have gaps between its marks, so its centre is a mean and needn't be a level. Weight in a distant band can pull a mark far out, and the centre too.", "Densities of states are of both spins, and are converged to about 5%, except beside narrow peaks and in dips. Those at the Fermi level are averaged over about 0.1 eV, so beside a steep edge they take in its tail.", "The rest of the states lies in shells that aren't named, such as most elements' outer s, or in no orbital, as between the atoms. Most metals' empty p shells aren't projected on, so their neighbours' counts and shares take in part of that weight.", "These states are calculated without spin–orbit coupling, which would split Au 5d, In 5p and Sn 5p."], "values": {"filled_shells": {"Au 5d": {"electrons_per_atom": 9.6, "centre_eV": -5.26, "lower_mark_eV": -6.4, "upper_mark_eV": -4.0}, "In 5s": {"electrons_per_atom": 1.3, "centre_eV": -5.54, "lower_mark_eV": -8.8, "upper_mark_eV": -1.2}, "In 5p": {"electrons_per_atom": 2.0, "centre_eV": -3.87, "lower_mark_eV": -8.5, "upper_mark_eV": -0.6}, "Sn 5s": {"electrons_per_atom": 1.6, "centre_eV": -7.0, "lower_mark_eV": -9.7, "upper_mark_eV": -1.9}, "Sn 5p": {"electrons_per_atom": 2.6, "centre_eV": -3.42, "lower_mark_eV": -7.1, "upper_mark_eV": -0.6}}, "states_at_the_fermi_level_per_eV_per_atom": 0.32, "mean_states_per_eV_per_atom_in_ranges_from_the_fermi_level": {"−1.5 to 0 eV": 0.37, "−0.3 to 0 eV": 0.32, "0 to 0.3 eV": 0.36, "0 to 1.5 eV": 0.35}, "shares_at_the_fermi_level_percent": {"Sn 5p": 34, "In 5p": 25, "Au 5d": 11, "In 5s": 10, "Sn 5s": 8, "the rest": 12}, "states_at_the_fermi_level_per_eV_per_atom_of_its_element": {"Au 5d": 0.086, "In 5s": 0.11, "In 5p": 0.26, "Sn 5s": 0.089, "Sn 5p": 0.37}}, "structure": {"cell": {"a": 7.877, "b": 4.513, "c": 13.292, "beta": 89.98}, "sites": [["Au", "2a", 0, 0, 0], ["Au", "2a", 0.0007, 0, 0.2145], ["Au", "2a", 0.3341, 0, 0.5017], ["Au", "2a", 0.3356, 0, 0.7143], ["In", "2a", 0.333, 0, 0.2889], ["In", "2a", 1.0021, 0, 0.4282], ["In", "2a", 1.0031, 0, 0.7846], ["Sn", "2a", 0.3327, 0, 0.927], ["Sn", "2a", 0.6684, 0, 0.1153], ["Sn", "2a", 0.6669, 0, 0.6059]], "relaxed_in": "r²SCAN", "starting_structure": "a calculated one from the Materials Project"}, "ground_state": {"method": "r²SCAN", "program": "our DFT code", "energy_above_hull_meV_per_atom": 10, "magnetic_order": "none"}, "notes_on_the_results": {"notes": ["Within 1.5 eV of the Fermi level the density of states, per eV and atom and averaged over about 0.1 eV, is highest (0.43) at −1.20 eV. Within 1.5 eV of the Fermi level it is lowest (0.30) at −0.05 eV.", "The remaining notes are on the crystal's structure and ground state.", "The crystal's structure is within 0.1 Å of space group P3m1."]}, "run_times": {"this_property": ["Our DFT code, r²SCAN single point with density of states (10 atoms, 243 k-points, 1,445-point k-mesh for the density of states): 58 s on 16 vCPUs (AMD EPYC)."]}}